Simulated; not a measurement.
{"material": "amorphous Mo₆₃B₂₇Zr₁₀", "family": "amorphous metals", "design": {"base": "Mo", "second": "B", "second_percent": 27, "third": "Zr", "third_percent": 10, "fourth": null, "fourth_percent": 0}, "nominal_atomic_percent": {"B": 27.0, "Mo": 63.0, "Zr": 10.0}, "method": "One cell of this glass, which learned potentials quenched from the melt and DFT then relaxed. One cell's values scatter about the glass's. So fast a quench leaves more disorder than a real glass has, and the composition may really crystallise or unmix. VASP then calculated the cells in r²SCAN at one k-point, without spin. A cell counts as relaxed if no force is over 0.15 eV/Å. For the moduli, our DFT code relaxed the atoms of this cell further, to a tolerance of 0.01 eV/Å, in r²SCAN at one k-point, at VASP's volume and with spin treated as in VASP. No atom moved by more than 0.03 Å. Our DFT code then relaxed the atoms again under each of six strains, at ±1%. A cell gives no moduli if an atom then moves by over 0.15 Å. One k-point is coarse for a metal, so a finer mesh could move the moduli either way. The moduli are Voigt's averages, an upper bound. Neighbours are counted within the mean of their solid-angle shells (but within 0.4 Å of the sum of their covalent radii for a pair of B or P with B, Si, P or Ge), and their means are over the atoms. The mean bond length averages each kind of bond's median. The formation energy is from the elements' crystals and molecules, whose runs had their own cutoff and k-meshes, with no correction.", "check_against_measurements": {"summary": "Against measurements on amorphous metals, this method's mean error, and its root-mean-square error in a change, were: density 3% high and 9% (31 cases); Young's modulus 9% low and 17% (58 cases, and 2 with no value). Over amorphous materials of all sorts, they were 1% high and 2% for 50 bond lengths, and 1% high and 13% for 53 coordination numbers. No formation energy or thermal conductivity was compared. Magnetisations were compared almost only for alloys rich in Fe, Co and Ni. The spins start parallel, so a dilute alloy can keep a moment here and really be no ferromagnet, as Co₄₅Y₅₅ did, with 0.12 T. Moduli for which DFT relaxed the atoms under strain, as here, weren't compared with measurements. In those that were, a learned potential proposed how the atoms shift, which relaxes them less fully, and so gives stiffer values. So this record's method is probably further below measured moduli, on average, than that comparison shows.", "properties": {"density": {"bar": "missed, with an error in a change of 9%, against a bar of 5.5% and 80% for predicting no change", "least_change_taken_as_resolved": "10%"}, "Young's modulus": {"bar": "unchecked", "least_change_taken_as_resolved": "22%"}}}, "atoms_in_the_cell": {"B": 28, "Mo": 65, "Zr": 10}, "density_g_per_cm3": 8.615, "youngs_modulus_gpa": 168.597, "mean_coordination": 11.806, "mean_bond_length_angstrom": 2.708, "formation_energy_ev_per_atom": -0.022, "bulk_modulus_gpa": 222.269, "shear_modulus_gpa": 61.371, "failures": [], "structure_from_the_learned_potential": {"cubic_cell_side_angstrom": 11.293, "positions_angstrom": {"B": [[7.556, 9.716, 7.996], [10.162, 2.917, 1.135], [7.916, 8.398, 11.227], [8.456, 7.535, 1.401], [8.324, 0.021, 2.234], [1.447, 7.236, 8.515], [5.854, 9.938, 7.694], [3.661, 0.821, 3.545], [9.433, 5.29, 10.492], [4.352, 1.736, 9.307], [4.536, 5.99, 2.382], [1.59, 10.473, 8.787], [5.748, 5.671, 9.193], [4.721, 9.545, 0.755], [8.978, 0.99, 9.227], [7.494, 0.336, 3.767], [7.906, 6.881, 2.877], [0.52, 3.827, 5.189], [4.33, 4.307, 1.783], [6.852, 8.605, 5.162], [6.097, 4.209, 8.122], [1.507, 7.511, 3.064], [10.812, 4.997, 6.252], [0.628, 7.354, 10.008], [9.275, 4.369, 6.96], [1.977, 4.396, 4.238], [11.0, 9.663, 6.49], [7.307, 3.242, 4.225]], "Mo": [[2.777, 2.648, 2.46], [11.152, 9.046, 8.688], [0.347, 10.475, 11.038], [0.937, 9.584, 2.142], [9.015, 8.876, 6.29], [6.912, 10.677, 5.826], [9.495, 3.969, 4.671], [6.614, 7.742, 7.185], [2.959, 9.34, 4.044], [2.436, 0.751, 10.153], [1.455, 0.251, 3.86], [6.997, 10.37, 0.609], [9.954, 7.403, 10.959], [8.894, 10.076, 9.866], [8.665, 2.224, 2.811], [11.217, 0.821, 9.113], [10.843, 5.674, 8.633], [1.267, 3.456, 9.451], [2.27, 5.853, 10.2], [8.609, 7.697, 8.75], [3.939, 4.139, 8.808], [2.16, 8.903, 7.104], [9.538, 5.354, 1.885], [3.819, 7.13, 8.42], [4.622, 8.79, 6.037], [7.042, 4.363, 6.022], [10.835, 1.762, 4.86], [2.34, 5.383, 2.112], [2.953, 11.206, 1.412], [9.853, 3.136, 9.769], [7.808, 9.105, 3.264], [8.212, 1.732, 5.609], [3.436, 3.101, 11.279], [0.782, 7.238, 0.965], [0.946, 0.057, 6.649], [6.123, 7.784, 1.506], [2.357, 2.323, 5.169], [0.675, 8.738, 4.754], [11.195, 7.258, 6.63], [6.739, 0.326, 8.984], [9.581, 9.67, 1.226], [11.022, 2.854, 7.144], [6.039, 3.159, 10.122], [5.005, 5.726, 6.78], [5.733, 7.03, 4.117], [0.722, 1.997, 0.273], [3.744, 0.089, 5.688], [7.317, 6.153, 10.991], [5.659, 1.685, 4.371], [3.07, 6.667, 4.512], [0.298, 3.423, 2.864], [0.121, 4.754, 0.207], [2.489, 1.971, 7.791], [10.851, 0.754, 2.087], [9.366, 11.283, 7.258], [4.672, 5.753, 11.275], [9.01, 1.027, 0.164], [8.141, 3.7, 0.303], [8.004, 5.205, 8.641], [7.914, 2.6, 8.135], [0.272, 5.885, 4.197], [10.179, 7.783, 2.98], [3.904, 10.775, 8.27], [3.467, 7.978, 1.843], [4.883, 0.214, 10.948]], "Zr": [[4.432, 4.239, 4.312], [5.313, 2.15, 7.03], [8.608, 6.482, 5.203], [5.739, 1.974, 1.663], [6.778, 4.802, 2.48], [1.983, 5.082, 6.87], [9.791, 10.679, 4.253], [5.316, 10.251, 3.114], [2.69, 8.894, 10.396], [5.886, 8.666, 9.848]]}}, "structure_relaxed_by_dft": {"cubic_cell_side_angstrom": 11.283, "positions_angstrom": {"B": [[7.52, 9.65, 8.042], [10.107, 2.94, 1.138], [7.925, 8.403, 11.222], [8.425, 7.554, 1.443], [8.127, 0.03, 2.296], [1.49, 7.228, 8.545], [5.812, 9.743, 7.77], [3.648, 0.74, 3.466], [9.353, 5.43, 10.33], [4.414, 1.618, 9.19], [4.552, 5.998, 2.338], [1.6, 10.457, 8.809], [5.876, 5.745, 9.13], [4.681, 9.507, 0.779], [8.912, 0.999, 9.228], [7.42, 0.372, 3.889], [7.872, 6.902, 2.926], [0.533, 3.838, 5.168], [4.398, 4.283, 1.735], [6.896, 8.561, 5.233], [6.124, 4.177, 8.07], [1.458, 7.6, 3.122], [10.75, 5.019, 6.231], [0.67, 7.352, 10.08], [9.144, 4.265, 6.738], [2.003, 4.425, 4.227], [10.995, 9.675, 6.543], [7.27, 3.257, 4.189]], "Mo": [[2.842, 2.639, 2.408], [11.161, 8.977, 8.732], [0.276, 10.521, 10.982], [0.856, 9.553, 2.037], [9.002, 8.876, 6.353], [6.783, 10.659, 5.923], [9.521, 3.94, 4.543], [6.612, 7.625, 7.23], [2.968, 9.419, 4.036], [2.469, 0.744, 10.121], [1.387, 0.292, 3.75], [6.945, 10.367, 0.592], [10.02, 7.527, 11.08], [8.855, 10.067, 9.834], [8.622, 2.225, 2.804], [11.202, 0.863, 9.043], [10.917, 5.745, 8.707], [1.294, 3.462, 9.523], [2.267, 5.815, 10.209], [8.608, 7.631, 8.858], [4.041, 4.163, 8.865], [2.158, 8.873, 7.083], [9.549, 5.442, 1.981], [3.851, 7.167, 8.451], [4.635, 8.779, 6.011], [6.953, 4.415, 5.944], [10.909, 1.733, 4.891], [2.416, 5.299, 2.038], [2.942, 11.012, 1.375], [9.846, 3.138, 9.787], [7.808, 9.098, 3.339], [8.177, 1.797, 5.627], [3.546, 3.038, 11.211], [0.835, 6.968, 1.082], [1.007, 0.083, 6.712], [6.085, 7.78, 1.537], [2.395, 2.325, 5.1], [0.687, 8.841, 4.78], [11.213, 7.261, 6.629], [6.677, 0.279, 8.958], [9.49, 9.759, 1.28], [10.97, 2.895, 7.144], [6.156, 2.965, 10.004], [4.915, 5.685, 6.778], [5.694, 7.026, 4.155], [0.755, 1.989, 0.331], [3.743, 0.078, 5.66], [7.342, 6.17, 10.999], [5.599, 1.737, 4.266], [3.034, 6.67, 4.493], [0.351, 3.401, 2.841], [11.257, 4.715, 0.154], [2.511, 2.06, 7.807], [10.753, 0.774, 2.081], [9.332, 0.015, 7.264], [4.745, 5.716, 11.194], [9.022, 1.012, 0.154], [8.134, 3.789, 0.297], [8.051, 5.168, 8.511], [7.94, 2.615, 8.056], [0.323, 5.92, 4.242], [10.193, 7.81, 2.984], [3.931, 10.714, 8.194], [3.434, 7.99, 1.893], [4.852, 0.178, 10.944]], "Zr": [[4.433, 4.268, 4.253], [5.287, 2.149, 6.939], [8.639, 6.457, 5.234], [5.846, 2.01, 1.591], [6.801, 4.833, 2.487], [1.963, 5.078, 6.896], [9.716, 10.709, 4.286], [5.348, 10.264, 3.084], [2.674, 8.852, 10.379], [5.857, 8.609, 9.909]]}}, "run_times": ["tight r²SCAN relaxation in our DFT code, 6 runs (97 to 103 atoms): 29 to 85 s each on 16 vCPUs (AMD EPYC, Intel Xeon).", "r²SCAN relaxations in our DFT code at a strain of each sign, 20 runs (97 to 103 atoms): 55 to 194 s each on 16 vCPUs (AMD EPYC, Intel Xeon)."]}